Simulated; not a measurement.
{"formula": "La3Fe3Ga", "space_group": "Cmcm", "property": "magnetic moments under pressure", "method": {"name": "r²SCAN, from cells of slightly less and more volume with the shape and atoms relaxed, at 0 K", "program": "dft", "known_error": "In our tests of r²SCAN on three strongly magnetic metals, the net moment's fall with pressure was within 12% of the measured one in two of them, but three times too small in YFe₂, and in 29 crystals whose d ln m/d ln V was 1 or more, another meta-GGA found no magnetic order in half, and typically differed by a factor of two in the rest."}, "notes": ["The remaining notes are on the crystal's structure and ground state.", "r²SCAN puts the magnetic metals Cr, Fe and Co too low in energy beside many of their compounds, so one that has been made can seem unstable, most of all where that element is among its competing phases.", "r²SCAN can give a metal moments that are too large, or that the real one lacks, and can choose the wrong order."], "caution": "The crystal's structure or ground state is in some doubt; see the notes after the results.", "values": {"log_moment_slope_with_log_volume": 0.6, "hydrostatic_bulk_modulus_GPa": 43.9}, "structure": {"cell": {"a": 4.396, "b": 10.895, "c": 13.449}, "sites": [["La", "4c", 0, -0.0183, 0.25], ["La", "8f", 0, 0.2672, 0.1068], ["Fe", "4c", 0, 0.6656, 0.25], ["Fe", "8f", 0, 0.4369, 0.5855], ["Ga", "4a", 0, 0, 0]], "relaxed_in": "r²SCAN", "starting_structure": "a guess, made by putting other elements into a known structure and scaling its cell"}, "ground_state": {"method": "r²SCAN", "program": "dft", "energy_above_hull_meV_per_atom": 218, "magnetic_order": "antiferromagnetic"}, "notes_on_the_results": {"notes": ["With 2% less and more volume (steps of 0.02 in ln V), and the shape and atoms relaxed, in the same magnetic order, the pressure changes by +0.90 and −0.86 GPa, which is a bulk modulus of 43.9 GPa. Each 1% of volume changes a by 0.26%, b by 0.62% and c by 0.12%.", "The integral of the spin density's size, which is 1.49 μB per atom, changes by −1.36% when squeezed and by +1.03% when stretched, so d ln m/d ln V is 0.60.", "The remaining notes are on the crystal's structure and ground state.", "In its magnetic order, a distortion strains the crystal by up to 0.4% and shifts atoms by up to 0.02 Å, which is averaged out in the structure that is given."]}, "run_times": {"this_property": ["r²SCAN relaxation in a fixed cell, 9 runs (28 atoms, 144 k-points, spin-polarised): from 4.1 min (3 steps) to 7.2 min (5 steps) on 16 vCPUs (Intel Xeon), summing to 48 min."]}}